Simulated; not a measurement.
{"formula": "La4In3Ga", "space_group": "P4/mmm", "property": "orbital make-up of the electronic states", "method": {"name": "r²SCAN, with Löwdin's projections of the states", "program": "our DFT code", "known_error": "In our tests on 61 crystals, our DFT code and VASP agreed within 0.05 eV on a centre and 1 point on a share nine times in ten, but another choice of orbitals often changes a share by 10 to 60% of itself, and typically moves a centre by 0.1 eV, or by 0.3 for an early metal's d and 0.7 for a metal's p."}, "notes": ["Our DFT code projects the states on free atoms' orbitals, made orthogonal by Löwdin's method, and our own script averages over energy, so counts and shares are approximate.", "A shell's centre is the mean energy of the middle 80% of its filled states, over all its element's atoms, and its marks are the means around their 10% and 90% points. Its count includes its share of the bonds, so a formally empty shell has one too.", "Energies are from the Fermi level, and states are counted down to −12 eV, or −17 for La 5d, In 5s, In 5p, Ga 4s and Ga 4p. A shell may have gaps between its marks, so its centre is a mean and needn't be a level. Weight in a distant band can pull a mark far out, and the centre too.", "Densities of states are of both spins, and are converged to about 5%, except beside narrow peaks and in dips. Those at the Fermi level are averaged over about 0.1 eV, so beside a steep edge they take in its tail.", "The rest of the states lies in shells that aren't named, such as most elements' outer s, or in no orbital, as between the atoms. Most metals' empty p shells aren't projected on, so their neighbours' counts and shares take in part of that weight.", "The d shell of La is wide enough to take in part of the neighbours' states, so its weight in the filled states and at the Fermi level can be too high.", "The f shell of La is empty in the free atom, so its count is mixed in from other states, and its weight in the filled states and at the Fermi level depends much on the projection.", "These states are calculated without spin–orbit coupling, which would split In 5p."], "caution": "The crystal's structure or ground state is in some doubt; see the notes after the results.", "structure": {"cell": {"a": 3.89, "c": 15.821}, "sites": [["La", "2g", 0, 0, 0.1289], ["La", "2g", 0, 0, 0.3853], ["In", "1c", 0.5, 0.5, 0], ["In", "2h", 0.5, 0.5, 0.2567], ["Ga", "1d", 0.5, 0.5, 0.5]], "relaxed_in": "r²SCAN", "starting_structure": "a calculated one from the Alexandria database"}, "values": {"filled_shells": {"La 5d": {"electrons_per_atom": 2.2, "centre_eV": -1.79, "lower_mark_eV": -5.4, "upper_mark_eV": -0.3}, "La 4f": {"electrons_per_atom": 0.1, "centre_eV": -1.01, "lower_mark_eV": -3.3, "upper_mark_eV": -0.2}, "In 5s": {"electrons_per_atom": 1.2, "centre_eV": -5.35, "lower_mark_eV": -6.2, "upper_mark_eV": -3.5}, "In 5p": {"electrons_per_atom": 1.9, "centre_eV": -1.45, "lower_mark_eV": -3.6, "upper_mark_eV": -0.4}, "Ga 4s": {"electrons_per_atom": 1.3, "centre_eV": -5.95, "lower_mark_eV": -6.7, "upper_mark_eV": -4.4}, "Ga 4p": {"electrons_per_atom": 1.9, "centre_eV": -1.5, "lower_mark_eV": -3.1, "upper_mark_eV": -0.5}}, "states_at_the_fermi_level_per_eV_per_atom": 0.42, "mean_states_per_eV_per_atom_in_ranges_from_the_fermi_level": {"−1.5 to 0 eV": 0.76, "−0.3 to 0 eV": 0.69, "0 to 0.3 eV": 0.36, "0 to 1.5 eV": 1.2}, "shares_at_the_fermi_level_percent": {"La 5d": 63, "In 5p": 17, "La 4f": 7, "Ga 4p": 6, "In 5s": 3, "Ga 4s": 1, "the rest": 3}, "states_at_the_fermi_level_per_eV_per_atom_of_its_element": {"La 5d": 0.52, "La 4f": 0.057, "In 5s": 0.033, "In 5p": 0.19, "Ga 4s": 0.035, "Ga 4p": 0.21}}, "ground_state": {"method": "r²SCAN", "program": "our DFT code", "energy_above_hull_meV_per_atom": 35, "magnetic_order": "none"}, "notes_on_the_results": {"notes": ["Within 1.5 eV of the Fermi level the density of states, per eV and atom and averaged over about 0.1 eV, is highest (1.94) at +0.85 eV. Within 1.5 eV of the Fermi level it is lowest (0.36) at +0.25 eV.", "The remaining notes are on the crystal's structure and ground state.", "Another structure of this formula, one built by analogy with a form of La₄GaSi₃, in space group Pmm2, lies 5 meV per atom below the crystal."]}, "run_times": {"this_property": ["Our DFT code, r²SCAN single point with density of states (8 atoms, 243 k-points, 1,445-point k-mesh for the density of states): 15 s on 16 vCPUs (AMD EPYC)."]}}